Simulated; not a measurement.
{"formula": "CsBa2Ta3O10", "space_group": "P4/mmm", "property": "point defect", "of": {"defect": "Ta vacancy", "site_is_one_of": [["Ta", "1d", 0.5, 0.5, 0.5], ["Ta", "2h", 0.5, 0.5, 0.2109]]}, "method": {"name": "DD-RSH-CAM supercell at one k-point, with the atoms held where r²SCAN left them after a search in PBEsol, and corrected for its size", "program": "VASP 6.6.1, with our DFT code for the band gap and the permittivities, and pydefect 0.10.1 for the correction"}, "notes": ["Charges from +1 to −5 were calculated, in a supercell of 128 atoms whose images lie 11.2 Å apart. There, at one mean-value k-point, away from Γ, VASP relaxed 52 defect structures with PBEsol, and then, with r²SCAN, the best at each charge that the defect held. A relaxation stops, often at its first step in the second functional, once it is predicted to gain under 4 meV more in the first or 8 meV in the second, and that gain is counted. One that runs out of steps may have up to 50 meV left. The size correction (after Kumagai and Oba) uses a static permittivity of 15 to 35 by axis.", "Only the nearest neighbours are listed, so longer bonds may be left out.", "The remaining notes are on the crystal's structure and ground state.", "The gap in r²SCAN is typically 20 to 30% too narrow, by our tests."], "caution": "Some of these results are doubtful; see the notes after them.", "structure": {"cell": {"a": 3.963, "c": 15.901}, "sites": [["Cs", "1a", 0, 0, 0], ["Ba", "2g", 0, 0, 0.3566], ["Ta", "1d", 0.5, 0.5, 0.5], ["Ta", "2h", 0.5, 0.5, 0.2109], ["O", "2e", 0, 0.5, 0.5], ["O", "2h", 0.5, 0.5, 0.1001], ["O", "2h", 0.5, 0.5, 0.376], ["O", "4i", 0, 0.5, 0.2357]], "relaxed_in": "r²SCAN", "starting_structure": "a calculated one, made by putting other elements into a structure from the Materials Project or the Crystallography Open Database and relaxing it with the learned potential PET-OMat"}, "values": {"host_band_gap_eV": 4.74, "stable_charges": null, "transition_levels": [{"charges": "+1/-2", "above_valence_band_eV": null, "below_conduction_band_eV": null}, {"charges": "-2/-4", "above_valence_band_eV": null, "below_conduction_band_eV": null}, {"charges": "-4/-5", "above_valence_band_eV": 2.62, "below_conduction_band_eV": 2.12}]}, "ground_state": {"method": "r²SCAN", "program": "our DFT code", "energy_above_hull_meV_per_atom": 0, "magnetic_order": "none"}, "notes_on_the_results": {"notes": ["VASP then ran DD-RSH-CAM on seven of the defect's structures and on the perfect cell, with the atoms held. Those are the states that were stable in r²SCAN or might become so, and the hybrid hasn't tested any other charge. The valence-band top is the perfect cell's highest level, moved by r²SCAN's step from its k-point to the true top, and the gap of 4.7 eV is DD-RSH-CAM's by our DFT code. These values leave out spin–orbit coupling, which hardly changes the ground state's gap. DD-RSH-CAM's share of exact exchange falls from 100% at short range to 25% at long range, which is the inverse of the crystal's electronic permittivity, and is half way between at 0.4 Å. Where a band edge is made of d levels whose shell isn't full, DD-RSH-CAM's gap can be far too wide: by 1 to 3 eV in the monoxides from MnO to NiO (Liu et al., 2020, J. Phys.: Condens. Matter 32, 015502). In our tests it is 0.7 eV too wide in TiO₂, whose shell is empty, and in LiCoO₂, whose cobalt has no moment, it is 6.5 eV where HSE06 gives 4.2.", "The study in r²SCAN has these doubts. At a charge of +1, but for the move of the valence-band top to HSE06's, holes are bound hardly more deeply than in the perfect crystal, if at all, and may lie on the host. So that charge isn't counted. By this method a hole also traps itself in the perfect crystal, by 0.51 eV, so no more than the rest of its depth binds it to the defect. Whether a charge more positive than 0 is stable isn't known, since that turns on an energy that this method can't give. The hybrid ran only on its structures, so a level beside a charge of +1 isn't settled here either.", "At a charge of −3 it was run only without spin, between two states that have spin. So a lower state there may have been missed, and the level that skips it isn't settled.", "As the Fermi level rises through the gap, the defect's charge seems to go from +1 to −2, then −4, then −5. (+1/−2) isn't settled: at a charge of 0, its hole might trap itself in so polar a crystal, and no distortion that would trap it was calculated. The charge of +1 may not be stable at all, since the state at a charge of 0 may lie lower. (−2/−4) isn't settled, and came out 2.32 eV above the valence-band top and 2.42 eV below the conduction-band bottom. It takes more than one electron at once (negative U), and there the charge −3 lies 0.48 eV higher. (−4/−5) lies 2.62 eV above the valence-band top and 2.12 eV below the conduction-band bottom.", "Counting from the valence-band top, the study from r²SCAN's energies, in HSE06's gap of 3.4 eV, has (+1/−1) unsettled at 1.28 eV; (−1/−4) at 1.37 eV; (−4/−5) at 1.60 eV. That puts (−1/−4) 2.01 eV and (−4/−5) 1.78 eV below HSE06's conduction-band bottom. That study's energy at a charge of −4 isn't plain r²SCAN's, whose self-interaction tends to spread a carrier. The trapped hole's energy is taken from its orbital, as calculated in the same structure without that carrier. Not all of that study's levels are settled.", "At a charge of −5, its 6 nearest O (at first 1.98 Å away) move by 0.1 to 0.6 Å outwards. At a charge of −4, with one unpaired electron and 84% of the atoms' spin on one O, its 6 nearest O (at first 1.98 Å away) move by 0.1 to 0.6 Å outwards. At a charge of −2, with one unpaired electron and 68% of the atoms' spin on one O, one O atom nearby moves 1.4 Å, and then has 1 O at 1.37 Å. At a charge of +1, one O atom nearby moves 1.8 Å, into the empty site, and then has 2 O at 1.39 to 1.63 Å, while one other O atom moves 1.2 Å, and 4 atoms have between them formed 2 O–O bonds of 1.39 Å.", "At a charge of −2, DD-RSH-CAM leaves a force of 2.5 eV/Å, net of any in the perfect cell, on an atom, so that state might gain up to some tenths of an eV by relaxing. With self-interaction taken out, the study in r²SCAN traps a hole 1.60 eV from the valence-band top, at a charge of −4. Methods can differ by half an eV or more on such a carrier, even on one structure.", "At a charge of 0 at least one starting structure didn't settle, or rearranged the whole cell, and is left out. It didn't settle on every site, so a lower one may have been missed. At a charge of −3 or above, the vacancy's holes can bond the anions around it in many ways. So further starting structures brought those anions together, or moved one towards the empty site. The most promising new structures, if any, were also relaxed in r²SCAN, and count where it finds them clearly lower. A still lower one isn't ruled out. At a charge of −5 the correction for the cell's size is 1.2 eV. It takes the charge as a point, and hasn't been tested here at so high a charge, so what rests on that state is less sure than usual.", "These further numbers aren't settled. By DD-RSH-CAM's own states, at +1, −1, −2, −3, −4 and −5, (+1/−2) lies 2.23 eV above the valence-band top."], "on_the_method": {"known_error": "This sort of defect wasn't checked systematically, but donors' levels deeper than 0.1 eV were 0.4 eV from measured ones on average, and anion vacancies' 0.2 eV."}}, "run_times": {"this_property": ["Our DFT code, r²SCAN DFPT permittivity and Born charges with their ground state (16 atoms, 64 k-points, further k-points of its own for the field's response): 22 s on 16 vCPUs (Intel Xeon).", "Our DFT code, RPA@r²SCAN dielectric matrix at one q-point with its ground state (16 atoms, 4 k-points, 1,042 empty bands, 150 eV screening cutoff): 42 s on 16 vCPUs (Intel Xeon).", "Our DFT code, DD-RSH-CAM single point (16 atoms, 36 k-points): 73 s on 16 vCPUs (Intel Xeon).", "Our DFT code, DD-RSH-CAM's screened stand-in single point with band energies (16 atoms, 36 k-points, bands at 3 k-points): 1.9 min on 16 vCPUs (Intel Xeon).", "Our DFT code, HSE06 single point with band energies (16 atoms, 36 k-points, bands at 3 k-points): 77 s on 16 vCPUs (Intel Xeon).", "Our DFT code, r²SCAN single point with band energies (16 atoms, 98 k-points, bands at 4 k-points): 19 s on 4 vCPUs (Intel Xeon).", "Our DFT code, r²SCAN DFPT Γ-point phonons, permittivity and Born charges with their ground state (16 atoms, 64 k-points, further k-points of its own for the field's response): 50 s on 16 vCPUs (Intel Xeon).", "pydefect, finite-size charge corrections, 68 runs: 2 to 18 s each on 4 vCPUs, summing to 3.7 min.", "Its runs, timed or not, include those on the perfect crystal, and the semilocal search for the defect's structures."]}}